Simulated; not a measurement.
{"formula": "Y2Ir3Ge4", "space_group": "Cmce", "property": "Bader charges", "method": {"name": "r²SCAN, with Bader's analysis of the density", "program": "our DFT code", "known_error": "In our tests on over 100 crystals, our DFT code's and VASP's mean charges of an element differed by 0.01 e in the median, and by about 0.3 e at most, in perchlorates, where our DFT code's match a calculation with all the electrons."}, "notes": ["Sites are numbered by element in the order of the structure's list, and are given only where an element's atoms differ by 0.05 e or more.", "A Bader charge is not an oxidation state: in a salt it's usually smaller, and in an alloy it also counts how the atoms share the space.", "Our own script averages the atoms' charges, and gives any maximum of the density on a bond between two like atoms of a non-metal or metalloid to those atoms.", "Electrons between the atoms, as in an electride, count as an atom's unless the density has a maximum there.", "The values leave out spin–orbit coupling."], "values": {"mean_charges_e": {"Y": 1.71, "Ir": -1.08, "Ge": -0.04}, "charges_of_unlike_sites_e": {"Ir1": -1.18, "Ir2": -1.03, "Ge1": -0.2, "Ge2": 0.12}, "mean_basin_volumes_Å3": {"Y": 14.6, "Ir": 21.0, "Ge": 16.1}}, "structure": {"cell": {"a": 5.697, "b": 14.869, "c": 7.383}, "sites": [["Y", "8f", 0, 0.1105, 0.4093], ["Ir", "4a", 0, 0, 0], ["Ir", "8e", 0.25, 0.2736, 0.25], ["Ge", "8e", 0.25, 0.4411, 0.25], ["Ge", "8f", 0, 0.1817, 0.0296]], "relaxed_in": "r²SCAN", "starting_structure": "a calculated one from the Alexandria database"}, "ground_state": {"method": "r²SCAN", "program": "our DFT code", "energy_above_hull_meV_per_atom": 58, "magnetic_order": "none"}, "run_times": {"this_property": ["Our DFT code, r²SCAN single point with Bader charges (18 atoms, 320 k-points): 32 s on 16 vCPUs (Intel Xeon)."]}}